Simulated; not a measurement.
{"formula": "TiCoGe2", "space_group": "Pbam", "property": "magnetic moments under pressure", "method": {"name": "r²SCAN, from cells of slightly less and more volume with the shape and atoms relaxed, at 0 K", "program": "dft", "known_error": "In our tests of r²SCAN on three strongly magnetic metals, the net moment's fall with pressure was within 12% of the measured one in two of them, but three times too small in YFe₂, and in 29 crystals whose d ln m/d ln V was 1 or more, another meta-GGA found no magnetic order in half, and typically differed by a factor of two in the rest."}, "notes": ["The remaining notes are on the crystal's structure and ground state.", "r²SCAN puts the magnetic metals Cr, Fe and Co too low in energy beside many of their compounds, so one that has been made can seem unstable, most of all where that element is among its competing phases."], "caution": "The crystal's structure or ground state is in some doubt; see the notes after the results.", "structure": {"cell": {"a": 8.82, "b": 9.832, "c": 7.673}, "sites": [["Ti", "4g", 0.1667, 0.1823, 0], ["Ti", "8i", 0.1689, 0.4533, 0.2376], ["Co", "4e", 0, 0, 0.2468], ["Co", "8i", 0.0946, 0.7507, 0.2506], ["Ge", "4g", 0.041, 0.621, 0], ["Ge", "4g", 0.1291, 0.9008, 0], ["Ge", "4h", 0.0428, 0.62, 0.5], ["Ge", "4h", 0.1356, 0.9072, 0.5], ["Ge", "8i", 0.1594, 0.1828, 0.3392]], "relaxed_in": "r²SCAN", "starting_structure": "a calculated one from the Materials Project"}, "values": {"log_moment_slope_with_log_volume": 23.0, "hydrostatic_bulk_modulus_GPa": 152}, "ground_state": {"method": "r²SCAN", "program": "dft", "energy_above_hull_meV_per_atom": 32, "magnetic_order": "antiferromagnetic", "kind_of_order_is_decided_in_this_method": false}, "notes_on_the_results": {"notes": ["With 2% less and more volume (steps of 0.02 in ln V), and the shape and atoms relaxed, in the same magnetic order, the pressure changes by +3.20 and −2.90 GPa, which is a bulk modulus of 152 GPa. Each 1% of volume changes a by 0.43%, b by 0.34% and c by 0.23%.", "The integral of the spin density's size, which is 0.10 μB per atom, changes by −52.62% when squeezed and by +39.38% when stretched, so d ln m/d ln V is 23.00.", "The remaining notes are on the crystal's structure and ground state.", "The magnetic order is undecided, since the lowest states are too close to rank with confidence. DFT often gives a metal weak moments that the real one lacks, so this one's may not be real."]}, "run_times": {"this_property": ["r²SCAN relaxation in a fixed cell, 7 runs (48 atoms, 150 k-points, spin-polarised): from 4.5 min (3 steps) to 21 min (4 steps) on 16 vCPUs, summing to 1.7 h."]}}